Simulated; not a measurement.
{"formula": "Ba3BiRu2O9", "space_group": "C2/c", "property": "magnetic ordering temperature, exchange couplings and magnons", "method": {"name": "r²SCAN fit to collinear orders' energies, with a classical Monte Carlo", "program": "The DFT code and UppASD 6.0.2", "known_error": "On insulators in our tests, it came within a quarter of the measured ordering temperature for 8 of 17, and was mostly too high."}, "notes": ["These values belong to the calculated collinear order, which may well not be the real one, and another order would have others.", "The couplings are from the energies of collinear orders, with the relaxed crystal held. 17 runs were made, in cells of up to 60 atoms. The k-meshes have 24 to 42 points.", "The model leaves out anisotropy, which can hold a collinear order against a small gain.", "The Curie–Weiss temperature is much rougher than an ordering temperature, and can have the wrong sign where couplings compete.", "A coupling's neighbours are the number of such pairs that an atom of its first site has, on average.", "With the same couplings, quantum spins S would have mean-field and Curie–Weiss temperatures (S + 1)/S times as large as these classical ones.", "The values leave out spin–orbit coupling.", "The remaining notes are on the crystal's structure and ground state.", "The ground state's band edges weren't searched for again with spin–orbit coupling, so its gap with that may be too wide. The ground state's two gaps alone don't show whether spin–orbit coupling has inverted the bands.", "The magnetic orders were compared without spin–orbit coupling, which is strong on Ru, and can change which is lowest.", "r²SCAN can choose the wrong magnetic order, or give one to a crystal that really has none."], "caution": "Some of these results are doubtful; see the notes after them.", "values": {"neel_temperature_K": null, "mean_field_temperature_K": null, "curie_weiss_temperature_K": 441, "model_keeps_the_order": false, "magnon_bandwidth_meV": null, "mean_spins_with_what_they_induce_μB": {"Ru": 2.5}, "chief_couplings": [{"pair": "Ru–Ru", "distance_Å": 2.56, "neighbours": 1, "J_meV": 123.7}, {"pair": "Ru–Ru", "distance_Å": 5.95, "neighbours": 2, "J_meV": -4.9}]}, "structure": {"cell": {"a": 5.962, "b": 10.307, "c": 14.76, "beta": 90.95}, "sites": [["Ba", "4e", 0, 0.002, 0.25], ["Ba", "8f", 0.0045, 0.334, 0.6016], ["Bi", "4a", 0, 0, 0], ["Ru", "8f", 0.0106, 0.3332, 0.1635], ["O", "4e", 0, 0.4891, 0.25], ["O", "8f", 0.0276, 0.1742, 0.0945], ["O", "8f", 0.2079, 0.4101, 0.4188], ["O", "8f", 0.2323, 0.2569, 0.2572], ["O", "8f", 0.2393, 0.0903, 0.8993]], "relaxed_in": "r²SCAN", "starting_structure": "a measured one from the Crystallography Open Database"}, "ground_state": {"method": "r²SCAN", "program": "dft", "energy_above_hull_meV_per_atom": 6, "magnetic_order": "antiferromagnetic"}, "notes_on_the_results": {"notes": ["They are fitted to E = −Σ J e·e over pairs of unit vectors, so a positive J favours parallel spins. There are 7 couplings, out to 6.0 Å, which take in those of longer bonds. Of the couplings, 5 are too small to tell from none, and taken as none. The fit misses the energies by 4.4 meV per spin, where those energies span 140 meV per spin. So large a misfit could hide weak couplings that matter, so the results are rough.", "All of one atom's couplings add up to: Ru +114 meV.", "Cooled in UppASD, the model ends in a spiral or canted state, 9.7 meV per spin below this order. That gain is 14.6% of the cooled state's energy. In that state the Ru–Ru pairs at 5.95 Å that are parallel in this order have a mean cosine of −1.00.", "In a classical Monte Carlo (UppASD) the cooled state orders at 32 K, against 516 K in mean field. Since that state isn't the collinear order that was calculated, neither of its temperatures is given as a value. In one direction its order has next to no stiffness, since its layers or chains are hardly coupled or since couplings cancel, and a lone layer or chain of such spins never quite orders. So the Monte Carlo's figure is only an estimate: the temperature at which the order spreads across the finite sample that was simulated, or across one of its layers. Whether and where the real crystal orders would depend on its anisotropy and on quantum fluctuations, which are left out.", "The remaining notes are on the crystal's structure and ground state.", "Without a U, the gap in r²SCAN of a compound with moments on an open d shell can be several times too narrow."]}, "run_times": {"this_property": ["r²SCAN single point, 17 runs (spin-polarised): from 18 s (30 atoms, 42 k-points) to 3.1 min (60 atoms, 24 k-points) on 16 vCPUs (AMD EPYC), summing to 15 min.", "UppASD, classical Heisenberg Monte Carlo temperature scan with the model's ground state (4 spins and 6 couplings per cell, supercells of some thousands of spins): 30 s on 16 vCPUs (Intel Xeon).", "Together these used 4.2 vCPU-hours."]}}